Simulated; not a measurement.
{"formula": "MgGe3Br8", "space_group": "R-3m", "property": "electric field gradients and quadrupole couplings", "method": {"name": "r²SCAN+rVV10", "program": "dft", "known_error": "In our tests on 74 crystals, 83 quadrupole couplings of various elements lay typically 10% from the measured ones, and within 25% four times in five, though small ones can be far off."}, "notes": ["The gradients are for atoms at rest. Vzz is the tensor's principal value of largest size. A coupling is the size of eQVzz/h, for the isotope's tabulated quadrupole moment Q (Stone, IAEA, INDC(NDS)-0833, 2021). A site's number counts its element's sites in the structure's order.", "The remaining notes are on the crystal's structure and ground state.", "The gap of a halide in r²SCAN+rVV10 is typically 25 to 35% too narrow, by our tests."], "structure": {"cell": {"a": 7.933, "c": 18.962}, "sites": [["Mg", "3a", 0, 0, 0], ["Ge", "9e", 0.5, 0, 0], ["Br", "6c", 0, 0, 0.2481], ["Br", "18h", 0.1598, 0.8402, 0.082]], "relaxed_in": "r²SCAN+rVV10", "starting_structure": "a calculated one from the Alexandria database"}, "values": {"sites": {"Mg": {"Vzz_1e21_V_per_m2": 0.049, "asymmetry": 0.0, "isotope": "25Mg", "quadrupole_coupling_size_MHz": 0.234, "highest_NQR_line_MHz": 0.07}, "Ge": {"Vzz_1e21_V_per_m2": 0.75, "asymmetry": 0.1, "isotope": "73Ge", "quadrupole_coupling_size_MHz": 3.56, "highest_NQR_line_MHz": 0.592}, "Br1": {"Vzz_1e21_V_per_m2": 1.14, "asymmetry": 0.0, "Vzz_axis": "along c", "isotope": "79Br", "quadrupole_coupling_size_MHz": 8.5, "highest_NQR_line_MHz": 4.25}, "Br2": {"Vzz_1e21_V_per_m2": -5.86, "asymmetry": 0.42, "Vzz_axis": "at 21° to its shortest bond (to Mg)", "isotope": "79Br", "quadrupole_coupling_size_MHz": 43.7, "highest_NQR_line_MHz": 22.5}}}, "ground_state": {"method": "r²SCAN+rVV10", "program": "dft", "energy_above_hull_meV_per_atom": 16, "magnetic_order": "none"}, "notes_on_the_results": {"notes": ["By Löwdin's projections, Br1's p orbital along the axis of Vzz holds 1.76 electrons, and the two across it 1.74 each on average; Br2's p orbital along the axis of Vzz holds 1.88 electrons, and the two across it 1.76 each on average. These counts move charge from anions to cations, so they compare only between sites with like neighbours, and to about 0.03 electron. In our tests an imbalance of under 0.2 electron followed the gradient poorly."]}, "run_times": {"this_property": ["r²SCAN+rVV10 single point with electric field gradients (12 atoms, 5×5×5 k-mesh): 20 s on 4 vCPUs (Intel Xeon).", "r²SCAN+rVV10 single point (12 atoms, 5×5×5 k-mesh): 25 s on 4 vCPUs (Intel Xeon).", "Together these used 3.0 vCPU-minutes."]}}